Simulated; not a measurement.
{"formula": "Ba2GdInTe5", "space_group": "Cmc2_1", "property": "relaxed structure and ground state", "method": {"name": "r²SCAN0", "program": "dft", "in_general": "The crystal is relaxed with density functional theory in a plane-wave PAW code, using r²SCAN0, a hybrid of r²SCAN with a quarter of exact exchange, with spin. DFT starts from a learned potential's guess (PET-MAD or PET-OMat) where that lies near the starting structure, and from the starting structure too where the guess goes far. A few collinear magnetic orders are tried wherever a moment survives, and the relaxation keeps the starting symmetry unless such an order lowers it. All this is at 0 K, for perfectly ordered crystals, without zero-point energy, spin–orbit coupling, a Hubbard U or long-range dispersion forces. Here r²SCAN relaxes each crystal first and searches its magnetic orders. r²SCAN0 then relaxes it again on a coarser k-mesh, and its energy is corrected to the usual mesh by the change that r²SCAN shows between the two. In HSE06, where we tested it, that leaves an error of about 2 meV per atom in an insulator, and up to 20 in a metal. Where both functionals give a crystal no moments and a gap of over 0.15 eV, and r²SCAN shows that the coarser mesh displaces its structure, that is corrected in the same way.", "caveats": ["Spin–orbit coupling, which is left out, may narrow this gap. In our tests on 257 tellurides, pooled over methods from PBE and r²SCAN to hybrids and G₀W₀, it took 0.2 eV off the gap in the median, and up to 0.6."]}, "caution": "Some of these results are doubtful; see the notes after them.", "structure": {"cell": {"a": 4.569, "b": 20.525, "c": 14.281}, "sites": [["Ba", "4a", 0, 0.1186, 0], ["Ba", "4a", 0, 0.1291, 0.3657], ["Gd", "4a", 0, 0.2096, 0.6624], ["In", "4a", 0, 0.4414, 0.2476], ["Te", "4a", 0, 0.0506, 0.6328], ["Te", "4a", 0, 0.2912, 0.0175], ["Te", "4a", 0, 0.3106, 0.3165], ["Te", "4a", 0, 0.356, 0.6807], ["Te", "4a", 0, 0.4971, 0.9161]], "relaxed_in": "r²SCAN0", "starting_structure": "a measured one from the Crystallography Open Database", "before_relaxation": {"space_group": "Cmc2_1", "cell": {"a": 4.501, "b": 20.064, "c": 14.078}, "sites": [["Ba", "4a", 0, 0.1191, 0], ["Ba", "4a", 0, 0.1308, 0.3674], ["Gd", "4a", 0, 0.2091, 0.6648], ["In", "4a", 0, 0.4442, 0.2483], ["Te", "4a", 0, 0.0499, 0.631], ["Te", "4a", 0, 0.292, 0.0218], ["Te", "4a", 0, 0.3097, 0.3166], ["Te", "4a", 0, 0.3562, 0.6818], ["Te", "4a", 0, 0.4959, 0.9207]]}}, "values": {"volume_Å3_per_atom": 37.21, "density_g_per_cm3": 5.88, "formation_energy_eV_per_atom": -1.695, "band_gap_eV": 2.34, "least_direct_gap_eV": 2.34, "magnetic_order": "antiferromagnetic", "net_spin_moment_μB_per_formula_unit": 0.0, "largest_atomic_spin_moment_μB": 7.07}, "measured": ["The calculation began from the structure of COD 4330903 (Yin et al., Inorganic Chemistry, 2012, doi:10.1021/ic301655e)."], "notes_on_the_results": {"notes": ["Relaxed Ba₂GdInTe₅: space group Cmc2_1, 18 atoms in the primitive cell, 37.21 Å³ per atom, 5.88 g/cm³", "Neighbours: Ba1 and Ba2 have 8 Te at 3.49 to 4.14 Å [more Te from 4.97 Å]. Gd has 6 Te at 3.02 to 3.29 Å [GdTe₆ octahedron, angles 85 to 96°]. In has 4 Te (1 at 2.72, 2 at 2.82 and 1 at 2.86 Å) [InTe₄, with angles of 98, 105, 108 and 119°]. Te1 has 2 In at 2.82 Å (108° apart), 1 Gd at 3.29 Å and 2 Ba at 3.96 and 4.14 Å. Te2 has 2 Gd at 3.08 Å (96° apart) and 3 Ba at 3.55 Å. Te3 has 1 In at 2.86 Å, 2 Gd at 3.20 Å and 3 Ba (2 at 3.77 and 1 at 3.79 Å). Te4 has 1 Gd at 3.02 Å and 4 Ba (2 at 3.49 and 2 at 3.51 Å). Te5 has 1 In at 2.72 Å and 4 Ba (2 at 3.53 and 2 at 3.59 Å).", "Formation energy: −1.695 eV per atom, from bcc Ba (space group Im-3m), hcp Gd (space group P6_3/mmc, antiferromagnetic in the lowest state that our search found in r²SCAN0, unlike the real metal), tetragonal In (space group I4/mmm) and trigonal Te (space group P3_121).", "Magnetism: undecided, since r²SCAN0 can't rank its best parallel and opposed orders. The results here are for the one that is antiferromagnetic, with no net moment. Spins are opposed in all of the Gd–Gd pairs at 4.57 Å. The spins form (110) layers 1.9 to 2.6 Å apart, two up and two down. The moments within atomic spheres, whose radii are about 0.4 of each atom's shortest bond and so grow with it, are Gd ±7.07 μB. r²SCAN searched the magnetic orders from seven collinear starts, and its best with opposed spins was then relaxed in r²SCAN0, as were parallel spins. In r²SCAN0 it lies 0.7 meV per Gd below them, which is too little to rank them. The order that can't be ranked against this one has a net moment. In r²SCAN itself, the best order with opposed spins lies 0.7 meV per Gd below parallel spins.", "This order shifts atoms by up to 0.01 Å, which is averaged out in the structure above.", "r²SCAN had relaxed the crystal to 37.39 Å³ per atom.", "Band gap (r²SCAN0): 2.34 eV, direct. That is in the zone of the magnetic cell, which is twice as large as the crystal's primitive cell and folds its bands. Spin–orbit coupling, which is left out, may narrow this gap. In our tests on 257 tellurides, pooled over methods from PBE and r²SCAN to hybrids and G₀W₀, it took 0.2 eV off the gap in the median, and up to 0.6. On this structure r²SCAN's gap is 1.15 eV, and direct."]}, "run_times": {"this_calculation": ["The learned potential PET-OMat, first guess at the structure, which DFT may not use (18 atoms): 18 s on 4 vCPUs (AMD EPYC).", "r²SCAN single point, 11 runs (spin-polarised): from 23 s (18 atoms, 12 k-points, light settings) to 3.2 min (36 atoms, 6 k-points, light settings) on 4 vCPUs (AMD EPYC), summing to 9.3 min.", "r²SCAN single point, 6 runs (spin-polarised): from 17 s (36 atoms, 5 k-points, light settings) to 5.7 min (36 atoms, 36 k-points) on 16 vCPUs, summing to 10 min.", "r²SCAN relaxation, 4 runs (spin-polarised): from 41 s (18 atoms, 20 k-points, 7 steps) to 5.4 min (36 atoms, 40 k-points, 3 steps) on 16 vCPUs, summing to 8.6 min.", "r²SCAN0 single point, 3 runs (spin-polarised): from 32 s (36 atoms, 2 k-points) to 2.2 min (18 atoms, 10 k-points) on 32 vCPUs (AMD EPYC), summing to 3.5 min.", "PBEsol+U single point, 3 runs (spin-polarised): from 19 s to 53 s (both of those: 36 atoms, 3 k-points) on 4 vCPUs (AMD EPYC), summing to 1.8 min.", "r²SCAN0 single point, 3 runs (spin-polarised): from 5.4 min (18 atoms, 10 k-points) to 6.1 min (36 atoms, 2 k-points) on 32 vCPUs (AMD EPYC), summing to 17 min.", "r²SCAN0 relaxation, 3 runs (spin-polarised): from 41 s (36 atoms, 2 k-points, 2 steps) to 3.0 min (18 atoms, 10 k-points, 5 steps) on 32 vCPUs (AMD EPYC), summing to 5.3 min.", "r²SCAN single point with band energies, 2 runs (36 atoms, 36 k-points, spin-polarised): 77 s (bands at 5 k-points) and 1.9 min (bands at 28 k-points) on 16 vCPUs (AMD EPYC).", "r²SCAN0 single point with band energies (36 atoms, 4 k-points, bands at 1 k-point, spin-polarised): 2.2 min on 32 vCPUs (AMD EPYC).", "Together these used 22 vCPU-hours."]}}